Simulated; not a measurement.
{"material": "amorphous SiO₂/largely crystalline HfO₂ with an oxide layer of 50% Ac and 50% Ce, at 3.6×10¹⁴ cations/cm²", "family": "thinner and thicker dipole layers between amorphous silica and largely crystalline hafnia", "design": {"dopant": "Ce", "codopant": "Ac", "share": 50, "cations": 4}, "added_cations_1e14_per_cm2": {"Ac": 1.81, "Ce": 1.81}, "method": "Learned potentials made this structure. NEP89 quenched the two films, and PET-MAD relaxed them, and then, with every mass set to 25 u, melted the middle of the stack at 5000 K, held it at 3200 K for 4.5 ps, cooled it to 1400 K in 9 ps and then to 100 K, and relaxed it. r²SCAN at 500 eV (PAW, Γ point, dipole correction) then relaxed it for up to 12 steps, towards 0.12 eV/Å. Atoms tagged 0 stayed where the potentials put them, and those tagged 2 moved as one body. The undoped stacks' and crystalline oxides' values were calculated beforehand in the DFT code, with the same PAW files. A threshold shift is the vacuum step of a blank, which is the same stack with a layer of HfO₂, less this stack's. The blank's layer has as many cations as this one. What HSE06 adds to the blank is taken from a blank with eight. No cell was tested for whether bonds still join the silica to the hafnia.", "check_against_measurements": "At this dose the method failed its check. With La, Al and Y, mean shifts from the blank were 0.165 V off, where predicting no shift gives 0.166, though the three came out in the measured order. From the stack with no layer, which wasn't the check's zero, they were 0.05 V off. The measured values were interpolated or scaled from other doses, and the other elements and quantities are unchecked at this one. No measured shift was compared for Ac. No measured shift was compared for Ce.", "limits": "There is no silicon channel, gate metal or fixed charge, and the layer was put at the interface by hand. The potentials have no explicit long-range electrostatics. PET-MAD's energies favour large dipoles more than r²SCAN's do, so it probably exaggerates differences between layers. The slab's free faces can set its gap. The melt's height is fixed by an assumed volume for each oxide, which the added thickness mostly repeats.", "note": "This is one small glass. Its step scatters from glass to glass by 0.6 to 1.2 V, depending on the layer, so only the mean of many is a prediction. A state's shares are as the DFT code divides it among the atoms, and another division would give other shares.", "zero_of_the_shifts": "The blank only adds HfO₂ to HfO₂, which should shift nothing, yet its vacuum step lies 0.21 ± 0.05 V from that of the stack with no layer, for an unknown cause. So the zero of these shifts is unsure by about that much, and those from the blank were mostly more negative than the measured ones.", "threshold_shift_of_all_cells_V": {"mean": -0.385, "standard_error": 0.079, "cells": 124, "mean_from_the_stack_with_no_layer": -0.179}, "r2SCAN": {"vacuum_step_hafnia_less_silica_eV": -2.097, "slab_gap_eV": 1.055, "highest_filled_state_shares": {"O": 0.92, "Si": 0.03, "Hf": 0.0, "Ac": 0.02, "Ce": 0.02}, "lowest_empty_state_shares": {"O": 0.04, "Si": 0.0, "Hf": 0.0, "Ac": 0.0, "Ce": 0.95}, "threshold_shift_V": 0.305, "largest_force_left_eV_per_angstrom": 1.358, "dopants": {"Ac": {"effective_coordination_number": 4.95, "oxygen_bond_angstrom": 2.494, "share_of_its_oxygens_on_Si": 0.36, "share_of_its_oxygens_on_Hf": 0.55}, "Ce": {"effective_coordination_number": 5.37, "oxygen_bond_angstrom": 2.25, "share_of_its_oxygens_on_Si": 0.17, "share_of_its_oxygens_on_Hf": 0.83}}, "Si_O_Si_bridges": 42, "oxygens_on_one_Si": 12, "O_O_bonds": 0}, "structure_from_the_learned_potentials": {"cell_angstrom": [10.5, 10.5, 28.0], "elements": "O Si O O O O O O O O O O O Si Si Si O O Si Si O O O O Si Si O Si Si O Si O Si O O O O Si O Si Si O O O Si O O O O O Si O O O O O O O Si O Si O Si O O Si Si Si Si O O O O Hf O O O Hf O O O Hf O O Hf O O Hf Hf O O Hf O O O O Hf O O O O Hf Hf O Hf O Hf Hf O Hf O O O Hf O O Hf O O Hf O O O Hf Hf O Hf O O O O Hf Hf O O Hf O O O O O Hf O O O O O Ac O Ac O O Ce O Ce", "tags": "10011000111011110011001000001110011011000111110101101001111000011100110012112122211122112221111112212122222121121222112122112111221221122111222111111111111", "positions_angstrom": [[2.676, 9.512, 12.825], [8.002, 7.991, 6.054], [7.133, 3.147, 7.425], [7.874, 6.493, 9.439], [1.943, 1.416, 12.168], [8.863, 3.274, 5.517], [6.727, 7.056, 5.667], [1.797, 2.548, 8.504], [1.955, 6.708, 16.747], [4.24, 1.204, 13.137], [3.515, 8.063, 9.946], [3.029, 1.208, 6.59], [7.251, 1.859, 9.761], [4.061, 8.75, 18.289], [0.909, 4.998, 11.127], [10.476, 6.21, 13.667], [7.755, 9.486, 5.392], [6.931, 1.698, 5.168], [4.378, 2.779, 13.622], [3.187, 0.374, 12.16], [6.109, 5.636, 7.8], [7.339, 0.576, 7.528], [0.321, 4.304, 9.76], [2.779, 5.827, 8.406], [5.842, 5.8, 6.213], [6.678, 1.872, 8.295], [9.803, 2.257, 7.973], [6.895, 0.259, 5.97], [4.454, 9.396, 9.729], [9.189, 6.944, 14.2], [1.499, 2.658, 13.132], [10.271, 7.116, 8.185], [10.006, 3.238, 6.654], [8.21, 0.185, 11.432], [4.718, 2.689, 15.186], [5.298, 10.439, 5.972], [4.994, 6.089, 10.032], [6.831, 3.974, 11.946], [10.113, 4.796, 7.1], [2.876, 5.554, 6.806], [8.895, 7.682, 8.843], [6.732, 4.366, 10.347], [0.729, 7.139, 19.123], [7.242, 8.31, 12.163], [7.526, 9.244, 10.924], [7.969, 2.763, 12.019], [8.03, 8.326, 7.638], [10.449, 5.963, 12.022], [1.516, 6.285, 6.221], [7.214, 5.187, 12.873], [8.405, 1.691, 10.869], [4.183, 9.732, 8.137], [3.825, 0.058, 10.708], [0.881, 2.665, 6.005], [4.234, 6.1, 6.082], [8.843, 8.768, 10.021], [1.409, 7.017, 13.9], [0.515, 4.921, 14.625], [3.416, 6.434, 9.795], [3.01, 3.944, 6.612], [10.464, 6.344, 6.761], [6.355, 4.455, 5.398], [4.367, 0.51, 7.175], [0.96, 3.71, 12.085], [9.971, 1.904, 10.406], [6.461, 5.67, 9.397], [2.219, 2.569, 6.924], [7.271, 3.165, 5.812], [0.275, 2.742, 9.227], [6.081, 9.353, 10.053], [9.401, 7.14, 5.755], [5.075, 1.674, 8.078], [6.354, 6.674, 16.913], [9.32, 10.041, 22.404], [7.774, 9.284, 15.773], [2.672, 9.163, 17.577], [5.82, 8.578, 21.011], [9.341, 5.686, 18.65], [2.32, 0.801, 20.824], [2.321, 3.326, 21.012], [7.571, 0.835, 22.78], [5.974, 5.622, 18.599], [4.074, 9.972, 19.373], [5.371, 3.443, 12.548], [7.569, 7.459, 21.301], [4.069, 6.086, 22.772], [9.547, 1.499, 16.977], [2.625, 8.627, 14.548], [2.321, 10.043, 22.405], [4.072, 8.893, 22.832], [9.318, 0.795, 20.821], [5.956, 0.355, 18.858], [4.173, 9.616, 15.223], [7.58, 1.963, 15.509], [0.42, 9.868, 18.466], [7.544, 7.12, 19.209], [7.576, 2.962, 17.234], [4.071, 0.835, 22.776], [2.321, 8.576, 21.013], [4.046, 4.694, 18.727], [5.821, 6.052, 20.819], [2.28, 5.728, 18.598], [4.07, 2.21, 21.305], [9.32, 3.321, 21.016], [5.82, 4.795, 22.401], [7.567, 3.645, 22.831], [4.069, 7.462, 21.302], [9.412, 0.644, 18.77], [7.569, 8.893, 22.827], [4.142, 3.024, 17.369], [4.044, 7.28, 18.986], [0.572, 3.642, 22.831], [7.658, 4.589, 18.933], [5.821, 10.044, 22.404], [9.322, 8.572, 21.013], [0.568, 6.083, 22.781], [7.494, 8.221, 17.416], [5.912, 4.076, 17.163], [9.324, 6.045, 20.82], [0.686, 8.268, 17.244], [2.315, 6.05, 20.822], [4.071, 3.645, 22.83], [0.644, 4.606, 18.565], [2.454, 5.557, 15.013], [0.57, 7.456, 21.306], [9.169, 4.233, 16.981], [2.274, 0.585, 18.722], [0.588, 2.137, 14.351], [0.571, 8.892, 22.832], [7.57, 6.086, 22.772], [6.934, 0.142, 13.677], [2.32, 4.794, 22.404], [7.569, 2.208, 21.306], [5.67, 1.492, 17.301], [3.838, 6.888, 14.61], [0.571, 2.207, 21.305], [5.82, 3.327, 21.01], [2.414, 1.733, 17.108], [5.512, 9.132, 17.627], [0.863, 9.21, 15.487], [5.823, 0.801, 20.823], [9.32, 4.793, 22.404], [0.568, 0.833, 22.776], [7.606, 1.879, 19.064], [9.362, 7.276, 17.285], [3.972, 1.979, 19.163], [2.63, 4.287, 16.615], [9.153, 0.337, 14.473], [2.88, 3.52, 13.667], [6.847, 7.078, 14.051], [2.353, 5.759, 10.87], [0.605, 1.839, 19.186], [5.781, 0.466, 15.181], [7.764, 9.867, 18.68], [0.542, 3.125, 16.656]]}, "structure_after_r2SCAN": {"cell_angstrom": [10.5, 10.5, 28.0], "elements": "O Si O O O O O O O O O O O Si Si Si O O Si Si O O O O Si Si O Si Si O Si O Si O O O O Si O Si Si O O O Si O O O O O Si O O O O O O O Si O Si O Si O O Si Si Si Si O O O O Hf O O O Hf O O O Hf O O Hf O O Hf Hf O O Hf O O O O Hf O O O O Hf Hf O Hf O Hf Hf O Hf O O O Hf O O Hf O O Hf O O O Hf Hf O Hf O O O O Hf Hf O O Hf O O O O O Hf O O O O O Ac O Ac O O Ce O Ce", "tags": "10011000111011110011001000001110011011000111110101101001111000011100110012112122211122112221111112212122222121121222112122112111221221122111222111111111111", "positions_angstrom": [[3.872, 9.194, 12.998], [8.002, 7.991, 6.054], [7.133, 3.147, 7.425], [7.931, 6.482, 9.418], [2.611, 0.965, 12.638], [8.863, 3.274, 5.517], [6.727, 7.056, 5.667], [1.797, 2.548, 8.504], [3.372, 6.218, 16.741], [5.214, 1.02, 12.904], [3.604, 7.946, 9.905], [3.029, 1.208, 6.59], [7.323, 1.869, 9.727], [5.528, 8.191, 18.201], [1.336, 4.647, 11.284], [11.626, 6.147, 13.858], [7.755, 9.486, 5.392], [6.931, 1.698, 5.168], [5.265, 2.524, 13.573], [3.966, 0.119, 12.258], [6.109, 5.636, 7.8], [7.339, 0.576, 7.528], [0.4, 4.024, 10.075], [2.779, 5.827, 8.406], [5.842, 5.8, 6.213], [6.678, 1.872, 8.295], [9.803, 2.257, 7.973], [6.895, 0.259, 5.97], [4.545, 9.261, 9.643], [10.517, 7.202, 14.342], [2.304, 2.417, 13.323], [10.271, 7.116, 8.185], [10.006, 3.238, 6.654], [7.935, 0.115, 11.384], [5.866, 2.334, 15.043], [5.298, 10.439, 5.972], [5.113, 5.975, 10.026], [7.373, 4.025, 11.831], [10.113, 4.796, 7.1], [2.876, 5.554, 6.806], [8.895, 7.682, 8.843], [6.976, 4.326, 10.257], [2.257, 6.638, 19.075], [7.044, 8.15, 12.024], [7.474, 9.123, 10.861], [8.352, 2.699, 11.897], [8.03, 8.326, 7.638], [11.138, 5.628, 12.371], [1.516, 6.285, 6.221], [7.981, 5.229, 12.645], [8.491, 1.52, 10.794], [4.183, 9.732, 8.137], [4.061, -0.042, 10.64], [0.881, 2.665, 6.005], [4.234, 6.1, 6.082], [8.89, 8.735, 10.054], [2.701, 6.739, 13.86], [1.621, 4.83, 14.783], [3.551, 6.315, 9.771], [3.01, 3.944, 6.612], [10.464, 6.344, 6.761], [6.355, 4.455, 5.398], [4.367, 0.51, 7.175], [1.77, 3.317, 12.123], [10.077, 1.536, 10.307], [6.561, 5.621, 9.365], [2.219, 2.569, 6.924], [7.271, 3.165, 5.812], [0.303, 2.596, 9.254], [6.168, 9.175, 9.829], [9.401, 7.14, 5.755], [5.075, 1.674, 8.078], [7.811, 6.188, 16.85], [10.795, 9.459, 22.292], [9.582, 9.212, 16.356], [4.191, 8.629, 17.4], [7.295, 7.996, 20.899], [10.712, 5.084, 18.579], [3.795, 0.218, 20.712], [3.796, 2.744, 20.9], [9.046, 0.253, 22.668], [7.404, 5.056, 18.469], [5.499, 9.396, 19.3], [5.978, 3.538, 12.579], [9.044, 6.877, 21.189], [5.544, 5.503, 22.66], [10.856, 1.023, 16.976], [4.139, 8.22, 14.644], [3.796, 9.461, 22.294], [5.546, 8.311, 22.72], [10.793, 0.213, 20.709], [7.344, -0.142, 18.702], [5.94, 9.067, 14.928], [8.957, 1.572, 15.226], [1.892, 9.331, 18.446], [9.017, 6.497, 19.138], [9.009, 2.369, 17.064], [5.546, 0.253, 22.664], [3.796, 7.994, 20.901], [5.497, 4.124, 18.627], [7.296, 5.47, 20.707], [3.735, 5.167, 18.514], [5.545, 1.628, 21.193], [10.795, 2.739, 20.904], [7.295, 4.212, 22.289], [9.042, 3.063, 22.719], [5.544, 6.879, 21.19], [10.743, -0.018, 18.668], [9.044, 8.311, 22.715], [5.569, 2.512, 17.214], [5.485, 6.718, 18.886], [2.046, 3.06, 22.719], [9.048, 3.993, 18.88], [7.296, 9.462, 22.292], [10.797, 7.99, 20.901], [2.042, 5.501, 22.669], [8.966, 7.711, 17.472], [7.348, 3.52, 17.037], [10.799, 5.463, 20.708], [2.084, 7.711, 17.262], [3.79, 5.467, 20.71], [5.546, 3.062, 22.718], [2.057, 4.085, 18.584], [3.625, 5.15, 14.973], [2.045, 6.874, 21.194], [10.575, 3.688, 16.962], [3.731, 0.013, 18.613], [1.52, 1.989, 14.649], [2.046, 8.31, 22.72], [9.045, 5.504, 22.66], [8.734, -0.998, 13.847], [3.795, 4.211, 22.292], [9.044, 1.626, 21.194], [7.108, 0.932, 17.034], [5.116, 6.409, 14.587], [2.046, 1.625, 21.193], [7.295, 2.745, 20.898], [3.855, 1.168, 16.998], [6.983, 8.575, 17.581], [2.37, 8.795, 15.584], [7.298, 0.219, 20.712], [10.795, 4.21, 22.292], [2.043, 0.251, 22.664], [9.008, 1.297, 18.924], [10.815, 6.712, 17.288], [5.5, 1.38, 19.008], [3.953, 3.802, 16.604], [10.89, -0.472, 14.622], [3.738, 3.175, 13.796], [7.866, 7.078, 13.989], [2.658, 5.473, 10.843], [2.051, 1.281, 19.05], [7.32, 0.254, 14.737], [9.114, 9.242, 18.94], [1.958, 2.551, 16.842]]}, "run_times": ["melt and quench of 2 cells with the learned potential PET-MAD, 64 runs (155 atoms): 1,849 to 4,348 s each on 4 vCPUs (AMD EPYC, Intel Xeon).", "r²SCAN relaxation, 128 runs (155 atoms): 403 to 8,822 s each on 16 vCPUs (AMD EPYC, Intel Xeon).", "HSE06 single point, 4 runs (155 atoms): 722 to 1,228 s each on 16 vCPUs (AMD EPYC, Intel Xeon)."]}